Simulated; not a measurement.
{"formula": "HfRuGa2", "space_group": "P2_1/m", "property": "plasma frequency and Fermi velocity", "method": {"name": "r²SCAN", "program": "The DFT code and BoltzTraP2 26.3.1", "known_error": "In our tests on 28 metals, its plasma frequencies missed the measured ones by 13% in the median and were mostly too high, most of all in the magnets Fe and FeSn, at 1.7 and 2.6 times the measured."}, "notes": ["BoltzTraP2 interpolated the bands from 1200 irreducible k-points. The sums over the Fermi surface are at 300 K, without spin–orbit coupling. The plasma frequency is Drude's, unscreened. All electrons are taken to have one mean free path λ, which isn't calculated. Correlations that make electrons heavier are left out."], "structure": {"cell": {"a": 4.334, "b": 6.077, "c": 5.223, "beta": 109.49}, "sites": [["Hf", "2e", 0.0618, 0.25, 0.1556], ["Ru", "2e", 0.859, 0.25, 0.6051], ["Ga", "4f", 0.4097, 0.0459, 0.7398]], "relaxed_in": "r²SCAN", "starting_structure": "a calculated one from the Alexandria database"}, "values": {"plasma_frequency_eV": 3.84, "rms_fermi_velocity_1e5_m_per_s": 4.36, "resistivity_times_mean_free_path_1e-16_ohm_m2": 16.4, "lowest_plasma_frequency_eV": 2.68, "highest_plasma_frequency_eV": 4.55, "resistivity_times_mean_free_path_along_best_axis_1e-16_ohm_m2": 12.9, "resistivity_times_mean_free_path_along_worst_axis_1e-16_ohm_m2": 30.7}, "ground_state": {"method": "r²SCAN", "program": "dft", "energy_above_hull_meV_per_atom": 82, "magnetic_order": "none"}, "notes_on_the_results": {"notes": ["The plasma frequency is 4.55 eV at 10° from the normal to the ab plane, 4.03 at 10° from a and 2.68 along b, with a root mean square of 3.84. On their own k-mesh, these sums have 0.48 states per eV and atom at the Fermi level.", "The resistivity times λ is 12.9 × 10⁻¹⁶ Ω m² at 2° from the normal to the ab plane, 13.8 at 2° from a and 30.7 along b, with a harmonic mean of 16.4."]}, "run_times": {"this_property": ["r²SCAN single point with band energies, 5 runs (8 atoms, 350 k-points): from 7 s (bands at 165 k-points) to 17 s (bands at 455 k-points) on 16 vCPUs (AMD EPYC), summing to 66 s.", "BoltzTraP2, band interpolation and Boltzmann transport, 3 runs (8 atoms, 4 bands): from 4 s (165 irreducible k-points) to 7 s (1,200 irreducible k-points) on 4 vCPUs (AMD EPYC), summing to 16 s.", "Together these used 19 vCPU-minutes."]}}